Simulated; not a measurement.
{"formula": "BiCuNpO6", "space_group": "P-31c", "property": "effective masses", "method": {"name": "r²SCAN without spin–orbit coupling or phonons, as the bare bands' conductivity masses, averaged over each edge's carriers at 300 K", "program": "The DFT code and BoltzTraP2 26.3.1", "known_error": "We have no test on magnets or on bands as narrow as its electrons', whose masses depend strongly on the functional, and whose real carriers often hop as small polarons."}, "notes": ["A carrier's mass is the harmonic mean over directions.", "The distance to the next band is the least at one k-point, among the states within 0.1 eV of the edge.", "The moments are held in their order, which a real crystal may have lost at 300 K. Another order, even of nearly the same energy, can halve or double a heavy mass.", "Values are capped at 50 mₑ. A heavier mass is only rough, and the interpolation's noise can make it far too light.", "In reality an actinide's 5f bands are much changed by spin–orbit coupling and by correlation, which are left out, so the figures for any edge that is made of them are only a rough guide.", "Coordinates of k are in the reciprocal axes of the conventional cell.", "The remaining notes are on the crystal's structure and ground state.", "r²SCAN binds monovalent Cu in oxides too weakly against divalent Cu and the metal, by about 0.1 eV for each Cu atom in our test against measurement. So it makes Cu₂O unstable against CuO and Cu, though the real one is stable.", "A partly filled 5f shell has several states in r²SCAN, and a calculation can end in one that is up to 0.1 eV per atom above the lowest, with another gap and another ranking of the magnetic orders.", "The ground state's moments on neptunium are the spins alone, without the orbital moments that spin–orbit coupling brings. The real moments on neptunium, and their order, may be quite different, or they may vanish.", "r²SCAN puts the filled 5f levels of neptunium too high and the empty ones too low, so the real gap may be much wider than r²SCAN's, as it was by 1.5 to 2 eV in our tests of three dioxides.", "The ground state's two gaps alone don't show whether spin–orbit coupling has inverted the bands.", "With spin–orbit coupling a gap in r²SCAN is usually too narrow, unless the bands are inverted, so it needn't be nearer the real one than the gap without.", "r²SCAN can choose the wrong magnetic order, or give one to a crystal that really has none."], "caution": "Some of these results are doubtful; see the notes after them.", "structure": {"cell": {"a": 5.268, "c": 10.125}, "sites": [["Bi", "2b", 0, 0, 0], ["Cu", "2c", "1/3", "2/3", 0.25], ["Np", "2d", "2/3", "1/3", 0.25], ["O", "12i", -0.0086, 0.3524, 0.6392]], "relaxed_in": "r²SCAN", "starting_structure": "a calculated one from the Alexandria database"}, "values": {"electron_mass_mₑ": 7.3, "electron_masses_by_direction_mₑ": {"in the ab plane": 5.0, "along c": "over 50"}, "electron_density_of_states_mass_mₑ": 9.0, "effective_density_of_conduction_states_at_300_K_per_cm3": 6.8e+20, "conduction_bottom_at": "near k = (0, 0, 0.25)", "distance_to_the_next_conduction_band_of_its_spin_eV": 0.0, "hole_mass_mₑ": 1.4, "hole_masses_by_direction_mₑ": {"in the ab plane": 1.7, "along c": 1.1}, "hole_density_of_states_mass_mₑ": 2.0, "effective_density_of_valence_states_at_300_K_per_cm3": 6.9e+19, "valence_top_at": "near k = (0.33, 0.33, 0.18)", "distance_to_the_next_valence_band_of_its_spin_eV": 0.07}, "ground_state": {"method": "r²SCAN", "program": "dft", "energy_above_hull_meV_per_atom": 69, "magnetic_order": "antiferromagnetic"}, "notes_on_the_results": {"notes": ["Electrons, whose edge lies at a point near k = (0, 0, 0.25): 4.97 mₑ in the ab plane and 90 along c, with a harmonic mean of 7.26. Their density-of-states mass, with all bands and valleys, is 9.02 mₑ. At the edge's own wavevector, the next band of its spin lies 0.02 eV higher. Among the states within 0.1 eV of the edge, that vertical distance falls to zero.", "The gap of these bands, 0.52 eV, is well under HSE06's, 1.56, so their edges may be other states than the real ones, or have other shapes.", "The real crystal may be a metal, without these band edges."]}, "run_times": {"this_property": ["r²SCAN single point with band energies, 6 runs (18 atoms, 196 k-points, spin-polarised): from 46 s (bands at 118 k-points) to 83 s (bands at 320 k-points) on 16 vCPUs, summing to 6.4 min.", "BoltzTraP2, band interpolation and Boltzmann transport (18 atoms, 10 bands, 290 irreducible k-points): 6 s on 4 vCPUs (Intel Xeon).", "Together these used 1.7 vCPU-hours."]}}